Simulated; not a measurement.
{"formula": "Ca2Mg5Si8O22(OH)2", "space_group": "C2/m", "property": "the electronic and static permittivities, Born charges and optical vibrations at Γ", "method": {"name": "the dielectric response, starting from the crystal as relaxed in HSE06+D3", "program": "our DFT code", "run_in": "HSE06+D3", "as_run": ["Our DFT code calculated the response to a field and the vibrations at Γ by perturbation theory in HSE06+D3, for the relaxed crystal. The force constants come from a coarser k-mesh than usual, and are corrected by the change that r²SCAN shows between the two."], "by_quantity": ["birefringence: HSE06+D3, of the electrons alone, at long wavelengths; in size", "refractive index: HSE06+D3, of the electrons alone, at long wavelengths"], "in_general": "Perturbation theory gives the electronic permittivity and, except in most magnets, the Born charges. Where it can't take the ground state's functional, another stands in. Harmonic vibrations give the ions' part. Against measurements, r²SCAN's electronic permittivity was typically 5% off (HSE06's 2%), at worst 31% high or 66% low, and the top frequency 3%. Across 120 crystals, r²SCAN's static permittivity was typically 4% off below 20, and 21% above. Our DFT code gives the electrons' response and force constants. A repeat uses VASP. Our own scripts take slopes where runs give only forces or Berry phases, impose symmetry and sum rules, find the modes, and apply Gonze and Lee's formulas."}, "notes": ["Our DFT code calculated the response to a field and the vibrations at Γ by perturbation theory in HSE06+D3, for the relaxed crystal. The force constants come from a coarser k-mesh than usual, and are corrected by the change that r²SCAN shows between the two."], "values": {"electronic_permittivity": 2.59, "static_permittivity": 6.4, "refractive_index": 1.609, "birefringence": 0.028, "lowest_optical_vibration_at_Γ_in_cm⁻¹": 88, "highest_vibration_at_Γ_without_the_longitudinal_shift_in_cm⁻¹": 3904, "highest_vibration_at_Γ_with_the_longitudinal_shift_in_cm⁻¹": 3904}, "structure": {"cell": {"a": 9.743, "b": 17.914, "c": 5.242, "beta": 104.9}, "sites": [["Ca", "4g", 0, 0.2772, 0], ["Mg", "2c", 0, 0, 0.5], ["Mg", "4g", 0, 0.0873, 0], ["Mg", "4h", 0, 0.1757, 0.5], ["H", "4i", 0.2132, 0, 0.268], ["Si", "8j", 0.211, 0.3285, 0.6943], ["Si", "8j", 0.2179, 0.4159, 0.2015], ["O", "4i", 0.1117, 0, 0.2168], ["O", "4i", 0.3409, 0, 0.7884], ["O", "8j", 0.1124, 0.0856, 0.7182], ["O", "8j", 0.1182, 0.1709, 0.2247], ["O", "8j", 0.1354, 0.2509, 0.7101], ["O", "8j", 0.1512, 0.364, 0.3955], ["O", "8j", 0.1542, 0.3824, 0.9056]], "relaxed_in": "HSE06+D3", "starting_structure": "a measured one from the Crystallography Open Database"}, "notes_on_the_results": {"notes": ["Electronic permittivity ε∞, with the ions held: 2.59 along b, and from 2.54 to 2.63 in the plane of a and c, with a mean of 2.59. Well below the gap and above the vibrations, the mean gives a refractive index of 1.609, and the birefringence is 0.028.", "Born charges in e, as means over directions, with their range over an element's sites: Ca +2.39, Mg +2.03 to +2.09, H +0.38, Si +3.14 to +3.26, O −1.78 to −1.38.", "Static permittivity, with the ions free and the cell held: 6.22 along b, and from 5.97 to 7.12 in the plane of a and c, with a mean of 6.44. Of the 3.85 that the ions add to the mean, 0.67 comes from the vibration at 458 cm⁻¹ (kinetic energy 67% O, 19% Si and 12% Mg), 0.51 from that at 144 cm⁻¹ (73% Ca and 19% O) and 0.45 from that at 465 cm⁻¹ (66% O, 21% Si and 13% Mg). The polar vibrations' mean frequency, weighted by what each adds and taken over inverse squares, is 279 cm⁻¹.", "Optical vibrations at Γ, without the longitudinal shift, run from 88 to 3904 cm⁻¹, and number 120. The lowest one's kinetic energy is 45% O, 30% Si and 22% Ca, and the highest one's 94% H. With the field that a long polar wave brings, the highest frequency in any direction is 3904 cm⁻¹."]}, "run_times": {"this_calculation": ["Our DFT code, HSE06+D3 DFPT Γ-point phonons with their ground state (41 atoms, 12 k-points): 14 min on 32 vCPUs (AMD EPYC).", "Our DFT code, r²SCAN DFPT Γ-point phonons with their ground state, 2 runs (41 atoms): 99 s (24 k-points) and 2.0 min (12 k-points) on 16 vCPUs (Intel Xeon).", "Our DFT code, HSE06 single point (41 atoms, 9 k-points): 18 s on 16 vCPUs (Intel Xeon).", "Our DFT code, HSE06 DFPT permittivity and Born charges with their ground state (41 atoms, 9 k-points): 8.9 min on 16 vCPUs (Intel Xeon).", "Together these used 11 vCPU-hours."]}}